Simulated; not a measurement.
{"formula": "CrVO3", "space_group": "P1", "property": "altermagnetism and spin splitting", "method": {"name": "r²SCAN+U (U = 1 eV on Cr and 1 eV on V)", "program": "dft", "known_error": "Its classing of a given order agreed with a second analysis for all 137 antiferromagnets in our tests, so it is as sure as the calculated order and structure."}, "notes": ["The remaining notes are on the crystal's structure and ground state.", "In our tests on oxides, the gap in r²SCAN with a U missed measured ones by 0.5 eV on average, and was about as often too wide as too narrow.", "r²SCAN+U can choose the wrong magnetic order, or give one to a crystal that really has none."], "structure": {"cell": {"a": 4.99, "b": 5.422, "c": 7.393, "alpha": 83.19, "beta": 89.89, "gamma": 90.02}, "sites": [["Cr", "1a", 0, 0, 0], ["Cr", "1a", 0.0006, 0.0023, 0.5005], ["Cr", "1a", 0.5001, 0.89, 0.6952], ["Cr", "1a", 0.9984, 0.3944, 0.1951], ["V", "1a", 0.0018, 0.3955, 0.6958], ["V", "1a", 0.4982, 0.8985, 0.1982], ["V", "1a", 0.5004, 0.4969, 0.4956], ["V", "1a", 0.5029, 0.4994, 0.9963], ["O", "1a", 0.1538, 0.0416, 0.7508], ["O", "1a", 0.1547, 0.3469, 0.4407], ["O", "1a", 0.1932, 0.6978, 0.0948], ["O", "1a", 0.3027, 0.1999, 0.0943], ["O", "1a", 0.3477, 0.8553, 0.4447], ["O", "1a", 0.345, 0.5435, 0.7464], ["O", "1a", 0.6519, 0.852, 0.9444], ["O", "1a", 0.6569, 0.5458, 0.2529], ["O", "1a", 0.6957, 0.1925, 0.5983], ["O", "1a", 0.8056, 0.6983, 0.5997], ["O", "1a", 0.8453, 0.3508, 0.9465], ["O", "1a", 0.8523, 0.0474, 0.2507]], "relaxed_in": "r²SCAN+U (U = 1 eV on Cr and 1 eV on V)", "starting_structure": "a calculated one from the Materials Project"}, "values": {"is_altermagnet": false, "largest_spin_moment_within_a_sphere_μB": 2.41}, "ground_state": {"method": "r²SCAN+U", "program": "dft", "energy_above_hull_meV_per_atom": 6, "magnetic_order": "antiferromagnetic"}, "notes_on_the_results": {"notes": ["In the calculated order, spins are opposed in all of the Cr2–V1 pairs at 2.71 Å and in none of the Cr1–Cr4 pairs at 2.72 Å. An element's sites are numbered as they come in the structure. The real crystal's pattern can be another.", "It isn't an altermagnet, since a translation takes one spin's atoms to the other's, which makes the two spins' bands the same at every k-point. None of the orders that were searched is one."]}}